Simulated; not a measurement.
{"formula": "Ag3OsCl2F6", "space_group": "C2/m", "property": "orbital make-up of the electronic states", "method": {"name": "r²SCAN, with Löwdin's projections of the states", "program": "our DFT code", "known_error": "In our tests on 61 crystals, our DFT code and VASP agreed within 0.05 eV on a centre and 1 point on a share nine times in ten, but another choice of orbitals often changes a share by 10 to 60% of itself, and typically moves a centre by 0.1 eV, or by 0.3 for an early metal's d and 0.7 for a metal's p."}, "notes": ["Our DFT code projects the states on free atoms' orbitals, made orthogonal by Löwdin's method, and our own script averages over energy, so counts and shares are approximate.", "A shell's centre is the mean energy of the middle 80% of its filled states, over all its element's atoms, and its marks are the means around their 10% and 90% points. Its count includes its share of the bonds, so a formally empty shell has one too.", "What a shell has below the lowest energy that is counted, as in the 2s bands of N, O and F, is left out, so its count can be short.", "Energies are from the valence-band top, and states are counted down to −12 eV. A shell may have gaps between its marks, so its centre is a mean and needn't be a level. Weight in a distant band can pull a mark far out, and the centre too.", "The shares of the highest filled and the lowest empty state are means over any states that are degenerate with them. Those within 0.3 eV can differ, since a flatter band nearby can outweigh that state.", "The rest of the states lies in shells that aren't named, such as most elements' outer s, or in no orbital, as between the atoms. Most metals' empty p shells aren't projected on, so their neighbours' counts and shares take in part of that weight.", "These states are calculated without spin–orbit coupling, which would split Os 5d.", "The remaining notes are on the crystal's structure and ground state.", "With spin–orbit coupling a gap in r²SCAN is usually too narrow, so it needn't be nearer the real one than the gap without.", "The magnetic orders were compared without spin–orbit coupling, which is strong on Os, and can change which is lowest.", "r²SCAN can choose the wrong magnetic order, or give one to a crystal that really has none."], "caution": "The crystal's structure or ground state is in some doubt; see the notes after the results.", "structure": {"cell": {"a": 13.401, "b": 6.974, "c": 4.568, "beta": 92.09}, "sites": [["Ag", "2a", 0, 0, 0], ["Ag", "4f", 0.25, 0.25, 0.5], ["Os", "2d", 0, 0.5, 0.5], ["Cl", "4i", 0.1817, 0, 0.1661], ["F", "4i", 0.3865, 0, 0.7342], ["F", "8j", 0.063, 0.3045, 0.7277]], "relaxed_in": "r²SCAN", "starting_structure": "a calculated one from the Alexandria database"}, "values": {"filled_shells": {"Ag 4d": {"electrons_per_atom": 9.9, "centre_eV": -1.79, "lower_mark_eV": -3.4, "upper_mark_eV": -0.8}, "Os 5d": {"electrons_per_atom": 5.0, "centre_eV": -5.22, "lower_mark_eV": -7.9, "upper_mark_eV": -1.0}, "Cl 3p": {"electrons_per_atom": 5.5, "centre_eV": -2.93, "lower_mark_eV": -4.6, "upper_mark_eV": -0.6}, "F 2p": {"electrons_per_atom": 5.5, "centre_eV": -5.15, "lower_mark_eV": -7.5, "upper_mark_eV": -3.3}}, "shares_within_0.3_eV_of_the_valence_band_top_percent": {"Ag 4d": 54, "Cl 3p": 27, "F 2p": 6, "Os 5d": 4, "the rest": 9}, "shares_within_0.3_eV_of_the_conduction_band_bottom_percent": {"Os 5d": 68, "F 2p": 27, "Ag 4d": 2, "Cl 3p": 1, "the rest": 2}, "shares_of_the_highest_filled_state_percent": {"Ag 4d": 51, "Cl 3p": 22, "F 2p": 11, "Os 5d": 6, "the rest": 10}, "shares_of_the_lowest_empty_state_percent": {"Os 5d": 67, "F 2p": 26, "Ag 4d": 2, "Cl 3p": 1, "the rest": 3}}, "ground_state": {"method": "r²SCAN", "program": "our DFT code", "energy_above_hull_meV_per_atom": 4, "magnetic_order": "antiferromagnetic"}, "notes_on_the_results": {"notes": ["The remaining notes are on the crystal's structure and ground state.", "Without a U, the gap in r²SCAN of a compound with moments on an open d shell can be several times too narrow."]}, "run_times": {"this_property": ["Our DFT code, r²SCAN single point with density of states (24 atoms, 5×5×5 k-mesh, 10×10×10 k-mesh for the density of states, spin-polarised): 8.5 min on 16 vCPUs (Intel Xeon)."]}}